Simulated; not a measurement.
{"formula": "RhCu8Zn6", "space_group": "R-3", "property": "electric field gradients and quadrupole couplings", "method": {"name": "r²SCAN", "program": "dft", "known_error": "In our tests on 74 crystals, 83 quadrupole couplings of various elements lay typically 10% from the measured ones, and within 25% four times in five, though small ones can be far off."}, "notes": ["The gradients are for atoms at rest. Vzz is the tensor's principal value of largest size. A coupling is the size of eQVzz/h, for the isotope's tabulated quadrupole moment Q (Stone, IAEA, INDC(NDS)-0833, 2021). A site's number counts its element's sites in the structure's order."], "caution": "Some of these results are doubtful; see the notes after them.", "structure": {"cell": {"a": 6.45, "c": 16.117}, "sites": [["Rh", "3a", 0, 0, 0], ["Cu", "6c", 0, 0, 0.1591], ["Cu", "18f", 0.0422, 0.2543, 0.5599], ["Zn", "18f", 0.0423, 0.2591, 0.721]], "relaxed_in": "r²SCAN", "starting_structure": "a calculated one from the Alexandria database"}, "values": {"sites": {"Rh": {"Vzz_1e21_V_per_m2": -3.17, "asymmetry": 0.0}, "Cu1": {"Vzz_1e21_V_per_m2": -3.71, "asymmetry": 0.0, "Vzz_axis": "along c (towards a neighbouring Rh)", "isotope": "63Cu", "quadrupole_coupling_size_MHz": 19.7, "highest_NQR_line_MHz": 9.87}, "Cu2": {"Vzz_1e21_V_per_m2": 2.27, "asymmetry": 0.98, "isotope": "63Cu", "quadrupole_coupling_size_MHz": 12.1, "highest_NQR_line_MHz": 6.94}, "Zn": {"Vzz_1e21_V_per_m2": -5.22, "asymmetry": 0.73, "isotope": "67Zn", "quadrupole_coupling_size_MHz": 15.4, "highest_NQR_line_MHz": 4.26}}}, "ground_state": {"method": "r²SCAN", "program": "dft", "energy_above_hull_meV_per_atom": 106, "magnetic_order": "none"}, "notes_on_the_results": {"notes": ["By Löwdin's projections, Cu1's d orbitals hold 9.81 electrons, and dxy + dx²−y² − (dxz + dyz)/2 − dz² is +0.03, with z along the axis of Vzz; Cu2's d orbitals hold 9.82 electrons, and dxy + dx²−y² − (dxz + dyz)/2 − dz² is −0.02, with z along the axis of Vzz. These counts move charge from anions to cations, so they compare only between sites with like neighbours, and to about 0.03 electron. A positive imbalance makes Vzz more positive, but uneven p orbitals, which aren't counted, often outweigh it.", "At Rh and Zn, a coarser mesh of k-points may change the gradient by up to a quarter, or by 0.04 × 10²¹ V/m² where it is small.", "Where the asymmetry is near 1, Vzz's sign and axis say little."]}, "run_times": {"this_property": ["r²SCAN single point with electric field gradients, 2 runs (15 atoms): 16 s (8×8×8 k-mesh) and 25 s (10×10×10 k-mesh) on 16 vCPUs (Intel Xeon).", "r²SCAN single point (15 atoms, 8×8×8 k-mesh): 22 s on 16 vCPUs (Intel Xeon).", "Together these used 17 vCPU-minutes."]}}